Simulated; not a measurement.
{"material": "ErPt₃ on CdZnTe₂(110)", "family": "metallic compounds on III–V and II–VI semiconductors", "design": {"semiconductor": "CdZnTe2", "face": "(110)", "contact": "ErPt3"}, "name": "ErPt₃ on CdZnTe₂(110)", "semiconductor": "CdZnTe2", "semiconductor_face": "(110)", "contact": "ErPt3", "contact_structure": "relaxed from COD 1524324", "contact_space_group": "Pm-3m", "spin": "none, so any magnetic order is left out", "terminating_element": null, "segregated_element": null, "method": "Periodic cells of alternating semiconductor and contact, each with two interfaces and its own orientation of the contact, which takes the strain. The learned potential PET-MAD chose each cell's endings and arrangement. Our DFT code then relaxed all but the semiconductor's middle in r²SCAN (with that build's own PAW datasets, at 570 eV). That build's own runs of the bulk crystals set its energies and levels against tables of the crystals' lattices, energies of formation and HSE06 band edges. A barrier joins r²SCAN's Fermi level to the bulk's HSE06 band edges through the electrostatic potential in that middle, with spin–orbit coupling in the valence edge. It and the interface energy are means of the cell's two interfaces. The interface energy is against the bulk semiconductor and the strained contact, whose strain energy is the learned potential's, at the chemical potentials given, which are in the middle of any range that is left free, and against the pure element for any added atoms. That with no reservoir has each cell at the potentials that favour it least, of those that the two crystals allow with the difference between the two mixed elements held as given. A relaxation has settled once its forces are under 0.12 eV/Å and the next step promises under 0.03 eV, or once they are under 0.35 eV/Å and two steps have gained under 0.03 eV.", "check_against_measurements": {"summary": "This method failed its comparison with measurements on such contacts. Against 47 published barriers of cleanly laid contacts on III–V crystals, nearly all pure metals and two on an antimony-covered face, it was 0.30 eV off (root mean square), and 0.19 eV too low on average. The difference between two contacts on one crystal was 0.22 eV off, which is worse than the 0.17 eV of predicting none, though the difference between two semiconductors under one metal did beat that. These compounds, the ordered alloys and interface energies are unchecked. So these values are this method's, and aren't known to be a real contact's.", "properties": {}}, "notes": ["the 4f electrons of Er are held in the core, as for a trivalent atom", "every interface is clean and at 0 K; the search lets the outer 3 to 4 Å of each crystal mix, which for a reactive metal can take up most or all of the contact, as that may be only 11 Å thick", "the search is short and can miss the lowest arrangement, and the barriers have no image lowering or band bending", "the k-mesh is shifted to leave out the zone's centre, so states at a band's very edge aren't sampled; a negative barrier means that the Fermi level lies in the band, and its size is rough", "VASP supplied the band edges' small steps from the k-mesh to the true extrema, and the spin–orbit shift", "the learned potential was given Y in place of Er", "the two mixed elements' chemical potentials differ as the energies of formation of CdTe and ZnTe do, or as nearly as the contact allows", "CdZnTe₂ is an ordered crystal, which stands for the alloy with equal parts", "a parent compound's calculated gap is 0.2 to 0.4 eV too narrow, so this crystal's is probably narrower than the real alloy's", "the comparison with measurements above has no II–VI crystal; in a separate one, electron barriers on ZnS, ZnTe and CdTe were nearly 0.4 eV too low"], "caution": "Some of these results are doubtful; see the notes after them.", "electron_barrier_eV": 0.7, "hole_barrier_eV": 0.77, "hse06_band_gap_eV": 1.48, "interface_energy_J_per_m2": 0.5, "interface_energy_with_no_reservoir_J_per_m2": 1.37, "values_are": "means over the cells", "cells_without_a_result": 0, "barrier_standard_error_eV": 0.16, "barrier_standard_error_is": "from the difference between a cell's two interfaces", "chemical_potentials_against_the_elements_eV": {"Cd": -0.56, "Zn": -0.56, "Te": -0.56, "Er": -2.23, "Pt": -0.74}, "cells": [{"contact_face": "(110)", "contact_strains_percent": [-4.0, -4.9], "area_angstrom2": 85.5, "formula": "Cd17Er21Pt52Te37Zn18", "electron_barrier_eV": 0.7, "hole_barrier_eV": 0.77, "interface_energy_J_per_m2": 0.5, "rough_electron_barriers_at_the_semiconductors_upper_and_lower_faces_from_the_field_in_its_middle_eV": [0.87, 0.54], "k_mesh": [4, 2, 1], "largest_force_eV_per_angstrom": 0.115, "relaxation_settled": true, "thickest_mixed_layer_angstrom": 2.2, "contact_atoms": 73, "contact_atoms_over_3.6_angstrom_from_the_semiconductors": 47, "structure_from_the_learned_potential": {"lattice_angstrom": [[4.468, 6.376, 0.0], [-8.936, 6.376, 0.0], [-5.182, 1.241, 41.89]], "species": ["Pt", "Er", "Pt", "Er", "Pt", "Pt", "Er", "Er", "Pt", "Pt", "Pt", "Pt", "Pt", "Pt", "Pt", "Pt", "Pt", "Pt", "Er", "Er", "Er", "Er", "Zn", "Zn", "Pt", "Pt", "Te", "Te", "Te", "Te", "Er", "Zn", "Te", "Cd", "Te", "Cd", "Cd", "Te", "Zn", "Te", "Zn", "Te", "Zn", "Te", "Te", "Cd", "Te", "Cd", "Te", "Cd", "Zn", "Te", "Zn", "Te", "Zn", "Te", "Te", "Cd", "Te", "Cd", "Te", "Cd", "Zn", "Te", "Zn", "Te", "Zn", "Te", "Te", "Cd", "Te", "Cd", "Te", "Cd", "Zn", "Te", "Zn", "Te", "Zn", "Te", "Te", "Cd", "Te", "Cd", "Te", "Cd", "Zn", "Te", "Zn", "Zn", "Te", "Te", "Te", "Te", "Cd", "Te", "Cd", "Pt", "Er", "Er", "Er", "Er", "Pt", "Pt", "Pt", "Pt", "Pt", "Pt", "Pt", "Pt", "Pt", "Pt", "Pt", "Er", "Pt", "Pt", "Pt", "Er", "Pt", "Er", "Er", "Pt", "Pt", "Pt", "Pt", "Pt", "Pt", "Pt", "Pt", "Pt", "Pt", "Pt", "Pt", "Er", "Er", "Er", "Er", "Pt", "Pt", "Pt", "Pt", "Pt", "Pt", "Pt", "Pt"], "cartesian_positions_angstrom": [[-4.533, 4.112, -18.492], [-2.284, 2.504, -18.535], [-0.048, 0.911, -18.456], [-6.764, 5.715, -18.493], [-2.31, 7.264, -18.382], [2.188, 4.105, -18.351], [-4.537, 8.863, -18.34], [-0.067, 5.685, -18.349], [-2.241, 9.694, -16.938], [-2.374, 4.85, -16.904], [2.242, 6.513, -16.906], [-0.037, 3.268, -16.882], [-0.072, 8.137, -16.879], [-6.8, 8.096, -16.826], [-4.547, 11.293, -16.777], [-4.529, 6.41, -16.757], [-2.321, 2.527, -15.439], [-6.815, 5.717, -15.37], [-2.239, 7.192, -15.305], [2.207, 4.095, -15.138], [-0.101, 1.001, -15.064], [-4.685, 4.005, -15.029], [0.812, 6.827, -14.826], [-5.284, 7.775, -14.721], [-0.667, 4.804, -14.688], [-3.706, 9.792, -14.65], [-2.435, 3.692, -13.034], [2.938, 5.987, -12.782], [-2.004, 8.789, -12.707], [-7.012, 8.316, -12.669], [-2.985, 11.679, -12.494], [0.238, 5.482, -12.515], [-4.616, 5.168, -10.175], [-6.703, 9.546, -10.098], [0.02, 4.956, -9.968], [-2.367, 3.457, -10.053], [-2.027, 9.508, -9.793], [-4.362, 11.092, -9.79], [-4.565, 6.327, -7.827], [-2.238, 7.725, -7.742], [-8.938, 6.406, -7.77], [-6.741, 7.866, -7.833], [0.071, 6.436, -7.747], [2.248, 7.925, -7.943], [-4.468, 4.912, -5.585], [-2.234, 9.564, -5.585], [-4.468, 11.288, -5.585], [2.234, 3.188, -5.585], [0.0, 4.912, -5.585], [-2.234, 3.188, -5.585], [-4.468, 6.376, -3.351], [-2.234, 7.841, -3.351], [-8.936, 6.376, -3.351], [-6.702, 7.841, -3.351], [-0.0, 6.376, -3.351], [2.234, 7.841, -3.351], [-4.468, 4.912, -1.117], [-2.234, 9.564, -1.117], [-4.468, 11.288, -1.117], [2.234, 3.188, -1.117], [0.0, 4.912, -1.117], [-2.234, 3.188, -1.117], [-4.468, 6.376, 1.117], [-2.234, 7.841, 1.117], [-8.936, 6.376, 1.117], [-6.702, 7.841, 1.117], [-0.0, 6.376, 1.117], [2.234, 7.841, 1.117], [-4.468, 4.912, 3.351], [-2.234, 9.564, 3.351], [-4.468, 11.288, 3.351], [2.234, 3.188, 3.351], [0.0, 4.912, 3.351], [-2.234, 3.188, 3.351], [-4.468, 6.376, 5.585], [-2.234, 7.841, 5.585], [-8.936, 6.376, 5.585], [-6.702, 7.841, 5.585], [-0.0, 6.376, 5.585], [2.234, 7.841, 5.585], [-4.564, 4.88, 7.747], [-2.211, 9.336, 8.051], [-4.388, 11.169, 7.651], [2.267, 3.127, 7.912], [0.019, 4.86, 7.806], [-2.286, 3.268, 7.76], [0.206, 0.166, 9.575], [2.304, 7.723, 9.84], [-4.54, 6.33, 9.956], [0.011, 6.272, 10.036], [-6.659, 7.969, 10.333], [-2.258, 7.621, 10.422], [-4.046, 11.029, 11.464], [-4.649, 4.22, 11.649], [-2.115, 2.381, 12.405], [0.707, 5.121, 12.446], [-3.847, 8.782, 13.09], [-6.654, 4.826, 13.389], [1.499, 2.124, 13.695], [-2.993, 5.365, 13.937], [-0.811, 8.641, 13.996], [3.702, 5.286, 14.085], [-0.74, 3.775, 14.181], [1.426, 6.95, 14.211], [-5.253, 6.922, 14.363], [-0.724, 1.394, 15.51], [-2.999, 2.973, 15.562], [-2.964, 7.74, 15.584], [-5.317, 9.31, 15.59], [-7.51, 6.187, 15.602], [-0.8, 6.154, 15.648], [-5.201, 4.546, 15.675], [1.448, 4.482, 15.698], [-3.024, 10.13, 17.135], [-0.769, 8.536, 17.143], [3.692, 5.342, 17.152], [-2.991, 5.338, 17.193], [1.477, 6.946, 17.218], [1.424, 2.129, 17.207], [-0.793, 3.735, 17.28], [-5.238, 6.943, 17.299], [1.465, 4.551, 18.775], [-2.986, 7.763, 18.741], [-0.785, 1.338, 18.793], [-5.254, 4.52, 18.742], [-0.763, 6.156, 18.775], [-5.232, 9.343, 18.757], [-3.025, 2.931, 18.792], [-7.495, 6.116, 18.757], [-0.774, 3.752, 20.365], [-5.241, 6.937, 20.339], [1.454, 6.933, 20.338], [-3.008, 10.126, 20.305], [1.462, 2.156, 20.311], [-3.008, 5.35, 20.3], [3.684, 5.332, 20.356], [-0.781, 8.527, 20.368], [-5.256, 9.29, 21.902], [-0.792, 6.11, 21.92], [-7.461, 6.16, 21.883], [-2.988, 2.981, 21.904], [1.438, 4.521, 21.923], [-3.029, 7.698, 21.903], [-0.764, 1.383, 21.901], [-5.215, 4.578, 21.896]]}, "structure_relaxed_in_r2scan": {"lattice_angstrom": [[4.468, 6.376, 0.0], [-8.936, 6.376, 0.0], [-5.179, 1.246, 41.747]], "species": ["Pt", "Er", "Pt", "Er", "Pt", "Pt", "Er", "Er", "Pt", "Pt", "Pt", "Pt", "Pt", "Pt", "Pt", "Pt", "Pt", "Pt", "Er", "Er", "Er", "Er", "Zn", "Zn", "Pt", "Pt", "Te", "Te", "Te", "Te", "Er", "Zn", "Te", "Cd", "Te", "Cd", "Cd", "Te", "Zn", "Te", "Zn", "Te", "Zn", "Te", "Te", "Cd", "Te", "Cd", "Te", "Cd", "Zn", "Te", "Zn", "Te", "Zn", "Te", "Te", "Cd", "Te", "Cd", "Te", "Cd", "Zn", "Te", "Zn", "Te", "Zn", "Te", "Te", "Cd", "Te", "Cd", "Te", "Cd", "Zn", "Te", "Zn", "Te", "Zn", "Te", "Te", "Cd", "Te", "Cd", "Te", "Cd", "Zn", "Te", "Zn", "Zn", "Te", "Te", "Te", "Te", "Cd", "Te", "Cd", "Pt", "Er", "Er", "Er", "Er", "Pt", "Pt", "Pt", "Pt", "Pt", "Pt", "Pt", "Pt", "Pt", "Pt", "Pt", "Er", "Pt", "Pt", "Pt", "Er", "Pt", "Er", "Er", "Pt", "Pt", "Pt", "Pt", "Pt", "Pt", "Pt", "Pt", "Pt", "Pt", "Pt", "Pt", "Er", "Er", "Er", "Er", "Pt", "Pt", "Pt", "Pt", "Pt", "Pt", "Pt", "Pt"], "cartesian_positions_angstrom": [[-4.539, 4.112, -18.455], [-2.284, 2.512, -18.485], [-0.04, 0.914, -18.41], [-6.766, 5.707, -18.441], [-2.319, 7.252, -18.36], [2.175, 4.1, -18.327], [-4.551, 8.858, -18.338], [-0.067, 5.684, -18.356], [-2.279, 9.671, -16.941], [-2.347, 4.867, -16.887], [2.23, 6.498, -16.911], [-0.031, 3.292, -16.856], [-0.09, 8.113, -16.875], [-6.782, 8.109, -16.793], [-4.557, 11.267, -16.753], [-4.522, 6.432, -16.727], [-2.324, 2.521, -15.429], [-6.825, 5.706, -15.39], [-2.215, 7.182, -15.328], [2.227, 4.092, -15.166], [-0.106, 0.993, -15.16], [-4.682, 4.006, -15.151], [0.823, 6.806, -14.833], [-5.306, 7.742, -14.691], [-0.665, 4.779, -14.676], [-3.702, 9.75, -14.675], [-2.514, 3.81, -13.069], [2.948, 6.058, -12.795], [-2.031, 8.796, -12.718], [-7.028, 8.302, -12.663], [-3.038, 11.66, -12.59], [0.334, 5.384, -12.53], [-4.622, 5.185, -10.176], [-6.671, 9.532, -10.101], [0.043, 4.936, -9.973], [-2.37, 3.493, -10.066], [-2.034, 9.53, -9.798], [-4.352, 11.108, -9.815], [-4.56, 6.324, -7.832], [-2.226, 7.724, -7.747], [-8.932, 6.404, -7.783], [-6.729, 7.867, -7.824], [0.084, 6.44, -7.755], [2.255, 7.94, -7.95], [-4.468, 4.912, -5.585], [-2.234, 9.564, -5.585], [-4.468, 11.288, -5.585], [2.234, 3.188, -5.585], [0.0, 4.912, -5.585], [-2.234, 3.188, -5.585], [-4.468, 6.376, -3.351], [-2.234, 7.841, -3.351], [-8.936, 6.376, -3.351], [-6.702, 7.841, -3.351], [0.0, 6.376, -3.351], [2.234, 7.841, -3.351], [-4.468, 4.912, -1.117], [-2.234, 9.564, -1.117], [-4.468, 11.288, -1.117], [2.234, 3.188, -1.117], [0.0, 4.912, -1.117], [-2.234, 3.188, -1.117], [-4.468, 6.376, 1.117], [-2.234, 7.841, 1.117], [-8.936, 6.376, 1.117], [-6.702, 7.841, 1.117], [0.0, 6.376, 1.117], [2.234, 7.841, 1.117], [-4.468, 4.912, 3.351], [-2.234, 9.564, 3.351], [-4.468, 11.288, 3.351], [2.234, 3.188, 3.351], [0.0, 4.912, 3.351], [-2.234, 3.188, 3.351], [-4.468, 6.376, 5.585], [-2.234, 7.841, 5.585], [-8.936, 6.376, 5.585], [-6.702, 7.841, 5.585], [0.0, 6.376, 5.585], [2.234, 7.841, 5.585], [-4.558, 4.866, 7.744], [-2.208, 9.329, 8.062], [-4.383, 11.166, 7.655], [2.276, 3.111, 7.942], [0.036, 4.859, 7.798], [-2.268, 3.261, 7.78], [0.22, 0.159, 9.608], [2.316, 7.739, 9.865], [-4.536, 6.327, 9.961], [0.026, 6.288, 10.035], [-6.637, 7.959, 10.343], [-2.248, 7.62, 10.401], [-4.044, 11.045, 11.518], [-4.657, 4.258, 11.687], [-2.138, 2.388, 12.45], [0.74, 5.084, 12.464], [-3.831, 8.792, 13.141], [-6.654, 4.827, 13.451], [1.474, 2.139, 13.856], [-3.026, 5.348, 14.051], [-0.798, 8.659, 14.076], [3.7, 5.29, 14.145], [-0.746, 3.801, 14.221], [1.399, 6.933, 14.238], [-5.276, 6.935, 14.406], [-0.748, 1.374, 15.526], [-3.012, 2.96, 15.603], [-2.968, 7.766, 15.586], [-5.295, 9.325, 15.616], [-7.519, 6.172, 15.638], [-0.809, 6.172, 15.666], [-5.228, 4.557, 15.717], [1.454, 4.5, 15.727], [-3.023, 10.129, 17.16], [-0.77, 8.539, 17.159], [3.695, 5.354, 17.166], [-2.992, 5.336, 17.204], [1.47, 6.949, 17.23], [1.416, 2.124, 17.194], [-0.794, 3.734, 17.266], [-5.236, 6.951, 17.299], [1.458, 4.549, 18.75], [-2.987, 7.762, 18.732], [-0.794, 1.339, 18.778], [-5.255, 4.528, 18.722], [-0.764, 6.156, 18.755], [-5.239, 9.354, 18.72], [-3.025, 2.935, 18.774], [-7.497, 6.122, 18.742], [-0.776, 3.757, 20.309], [-5.24, 6.944, 20.287], [1.448, 6.923, 20.308], [-3.008, 10.129, 20.264], [1.463, 2.157, 20.244], [-3.007, 5.354, 20.246], [3.68, 5.332, 20.302], [-0.778, 8.529, 20.312], [-5.25, 9.298, 21.816], [-0.797, 6.124, 21.856], [-7.467, 6.159, 21.792], [-2.997, 2.979, 21.829], [1.44, 4.516, 21.841], [-3.026, 7.714, 21.816], [-0.77, 1.382, 21.824], [-5.216, 4.574, 21.803]]}}], "notes_on_the_results": {"notes": ["in its cell the two crystals have mixed, so the interface isn't abrupt: the barrier there is that of the mixed layer found, and not of the contact's own crystal and face, and the interface energy includes the heat of that reaction, as far as this thin cell and short search let it go", "the search could add or remove atoms at the chemical potentials given, as if from a reservoir, and the interface energy includes what that gained; had the two crystals been their only source, with pure elements left over or the alloy's proportions shifted, the same cells would give 1.37 J/m², or less if those elements reacted in turn"]}, "run_times": ["structure search with the learned potential PET-MAD (145 atoms): 1,072 s on 16 vCPUs (AMD EPYC).", "r²SCAN relaxation of a contact's cell in our DFT code (145 atoms): 130 s on 32 vCPUs (AMD EPYC).", "r²SCAN single point of a contact's cell in our DFT code (145 atoms): 116 s on 32 vCPUs (AMD EPYC).", "r²SCAN single point of the bulk semiconductor in our DFT code (4 atoms): 4 s on 16 vCPUs (AMD EPYC).", "r²SCAN single points of the bulk references in our DFT code, 6 runs (2 to 4 atoms): 4 to 9 s each on 8 vCPUs (AMD EPYC, Intel Xeon).", "r²SCAN single points of the bulk references in our DFT code (1 atoms): 4 s on 16 vCPUs (AMD EPYC)."]}